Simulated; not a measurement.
{"formula": "BaCaLaBiO6", "space_group": "P4_2/nnm", "property": "refractive index and optical absorption", "method": {"name": "r²SCAN by independent particles, moved to HSE06's gap, without excitons, local fields, phonons or spin–orbit coupling", "program": "dft", "known_error": "In our tests on 54 crystals with direct gaps over 1.2 eV, it missed the refractive index measured below the gap by 3% on average, while Abbe numbers were about a quarter too high, and absorption near the edge was often only half the measured."}, "notes": ["If p, d or f levels of Bi form a band edge, spin–orbit coupling mixes them, which can brighten a weak or forbidden transition, though not one that parity forbids, and can shrink the spread between polarisations. r²SCAN misplaces the f levels of La, so the transitions from or to them are unreliable.", "The onsets share the error of HSE06's gap. In our tests on 150 semiconductors to which it gave 1 to 4 eV, HSE06 missed the measured gap by 0.3 eV on average, and was up to about 1 eV too narrow in ionic ones.", "The remaining notes are on the crystal's structure and ground state.", "The gap in r²SCAN is typically 20 to 30% too narrow, by our tests."], "caution": "The crystal's structure or ground state is in some doubt; see the notes after the results.", "values": {"refractive_index_at_long_wavelengths": 2.02, "electronic_permittivity": 4.06, "refractive_index_at_589_nm": 2.07, "refractive_index_at_589_nm_by_polarisation": {"across c": 2.08, "along c": 2.04}, "birefringence_at_long_wavelengths": 0.035, "birefringence_at_589_nm": 0.038, "abbe_number": 27, "onset_of_direct_absorption_at_1_per_μm_eV": 4.15, "onset_above_band_gap_eV": 0.31, "onset_of_direct_absorption_at_10_per_μm_eV": 4.38, "direct_absorption_at_589_nm_per_μm": 0, "efficiency_of_an_ideal_solar_cell_0.5_μm_thick_by_direct_absorption_percent": 0.0}, "structure": {"origin_choice": 2, "cell": {"a": 8.547, "c": 8.425}, "sites": [["Ba", "4c", 0.25, 0.25, 0.25], ["Ca", "4e", 0, 0, 0.5], ["La", "2a", 0.25, 0.75, 0.25], ["La", "2b", 0.75, 0.25, 0.25], ["Bi", "4f", 0, 0, 0], ["O", "8m", 0.0527, 0.9473, 0.2379], ["O", "16n", 0.0079, 0.7392, 0.5552]], "relaxed_in": "r²SCAN", "starting_structure": "a calculated one from the Materials Project"}, "ground_state": {"method": "r²SCAN", "program": "dft", "energy_above_hull_meV_per_atom": 17, "magnetic_order": "none"}, "notes_on_the_results": {"notes": ["Every transition is moved up by 1.02 eV, which makes the least direct gap 3.93 eV, as in HSE06. The band gap in HSE06 is 3.84 eV, and without phonons nothing is absorbed between the two.", "The transition across r²SCAN's least direct gap, at Γ, is forbidden or nearly so: its Kane energy 2|p|²/m is under 0.01 eV. The first transition at that point whose mean Kane energy is 1 eV or more lies 0.23 eV higher.", "Some polarisation reaches 1 per μm at 4.14 eV, and at 4.23 eV all of them do, a spread of 0.08 eV. By axis, it is first reached at 4.14 eV across c and 4.23 eV along c.", "Up to 11 eV, the mean ε₂, smoothed by 0.1 eV, has peaks of 2.5 at 4.9 eV and 8.9 at 7.8 eV.", "The remaining notes are on the crystal's structure and ground state.", "The crystal's relaxation began in space group Pnnn with 40 atoms in the primitive cell, and ended within 0.03 Å of the higher symmetry of space group P4_2/nnm.", "Learned potentials relaxed some other structures of this formula and put them higher, and DFT didn't calculate them, so one may still be lower."]}, "run_times": {"this_property": ["HSE06 single point with band energies (40 atoms, 3×3×3 k-mesh, bands at 7 k-points): 54 s on 32 vCPUs (AMD EPYC).", "r²SCAN single point with independent-particle optics (40 atoms, 36 k-points, 18-point k-mesh for the optics, 379 bands, k·p interpolation between the k-points): 80 s on 16 vCPUs (AMD EPYC).", "r²SCAN single point with independent-particle optics (40 atoms, 36 k-points, 1 k-point for the optics, 153 empty bands): 34 s on 16 vCPUs (AMD EPYC).", "Together these used 59 vCPU-minutes."]}}